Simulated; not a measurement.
{"formula": "TiTaFeRu", "space_group": "P4mm", "property": "orbital make-up of the electronic states", "method": {"name": "r²SCAN, with Löwdin's projections of the states", "program": "our DFT code", "known_error": "In our tests on 61 crystals, our DFT code and VASP agreed within 0.05 eV on a centre and 1 point on a share nine times in ten, but another choice of orbitals often changes a share by 10 to 60% of itself, and typically moves a centre by 0.1 eV, or by 0.3 for an early metal's d and 0.7 for a metal's p."}, "notes": ["Our DFT code projects the states on free atoms' orbitals, made orthogonal by Löwdin's method, and our own script averages over energy, so counts and shares are approximate.", "A shell's centre is the mean energy of the middle 80% of its filled states, over all its element's atoms, and its marks are the means around their 10% and 90% points. Its count includes its share of the bonds, so a formally empty shell has one too.", "Energies are from the Fermi level, and states are counted down to −12 eV, or −17 for Ti 3d and Ta 5d. A shell may have gaps between its marks, so its centre is a mean and needn't be a level. Weight in a distant band can pull a mark far out, and the centre too.", "Densities of states are of both spins, and are converged to about 5%, except beside narrow peaks and in dips. Those at the Fermi level are averaged over about 0.1 eV, so beside a steep edge they take in its tail.", "The rest of the states lies in shells that aren't named, such as most elements' outer s, or in no orbital, as between the atoms. Most metals' empty p shells aren't projected on, so their neighbours' counts and shares take in part of that weight.", "These states are calculated without spin–orbit coupling, which would split Ta 5d.", "The remaining notes are on the crystal's structure and ground state.", "r²SCAN puts the magnetic metals Cr, Fe and Co too low in energy beside many of their compounds, so one that has been made can seem unstable, most of all where that element is among its competing phases.", "r²SCAN can give a metal moments that are too large, or that the real one lacks, and can choose the wrong order."], "structure": {"cell": {"a": 3.072, "c": 6.134}, "sites": [["Ti", "1a", 0, 0, 0], ["Ta", "1a", 0, 0, 0.4835], ["Fe", "1b", 0.5, 0.5, 0.2397], ["Ru", "1b", 0.5, 0.5, 0.7462]], "relaxed_in": "r²SCAN", "starting_structure": "a calculated one from the Alexandria database"}, "values": {"filled_shells": {"Ti 3d": {"electrons_per_atom": 2.8, "centre_eV": -2.39, "lower_mark_eV": -4.4, "upper_mark_eV": -0.7}, "Ta 5d": {"electrons_per_atom": 3.9, "centre_eV": -3.18, "lower_mark_eV": -5.1, "upper_mark_eV": -1.0}, "Fe 3d": {"electrons_per_atom": 6.9, "centre_eV": -2.17, "lower_mark_eV": -3.8, "upper_mark_eV": -0.8}, "Ru 4d": {"electrons_per_atom": 7.3, "centre_eV": -3.25, "lower_mark_eV": -4.9, "upper_mark_eV": -1.6}}, "states_at_the_fermi_level_per_eV_per_atom": 0.55, "mean_states_per_eV_per_atom_in_ranges_from_the_fermi_level": {"−1.5 to 0 eV": 0.71, "−0.3 to 0 eV": 0.5, "0 to 0.3 eV": 0.59, "0 to 1.5 eV": 1.04}, "shares_at_the_fermi_level_percent": {"Ta 5d": 25, "Fe 3d": 25, "Ti 3d": 23, "Ru 4d": 11, "the rest": 16}, "states_at_the_fermi_level_per_eV_per_atom_of_its_element": {"Ti 3d": 0.51, "Ta 5d": 0.55, "Fe 3d": 0.54, "Ru 4d": 0.23}}, "ground_state": {"method": "r²SCAN", "program": "our DFT code", "energy_above_hull_meV_per_atom": 65, "magnetic_order": "ferromagnetic"}, "notes_on_the_results": {"notes": ["Within 1.5 eV of the Fermi level the density of states, per eV and atom and averaged over about 0.1 eV, is highest (1.55) at the upper end of that range. Within 1.5 eV of the Fermi level it is lowest (0.46) at −0.40 eV."]}, "run_times": {"this_property": ["Our DFT code, r²SCAN single point with density of states (4 atoms, 864 k-points, 4,851-point k-mesh for the density of states, spin-polarised): 85 s on 4 vCPUs (AMD EPYC)."]}}